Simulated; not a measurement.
{"formula": "SrYb4Si5O17", "space_group": "P2_1/m", "property": "altermagnetism and spin splitting", "method": {"name": "r²SCAN", "program": "dft", "known_error": "Its classing of a given order agreed with a second analysis for all 137 antiferromagnets in our tests, so it is as sure as the calculated order and structure."}, "notes": ["These values belong to the calculated collinear order, which may well not be the real one, and another order would have others.", "The values leave out spin–orbit coupling.", "The remaining notes are on the crystal's structure and ground state.", "r²SCAN binds trivalent Yb too weakly, by about 0.6 eV for each Yb atom beyond its usual error, and divalent YbCl₂ by 0.4, in our tests against measurement. It also puts Yb's filled 4f levels too high, which narrows the gap of a compound of divalent Yb or closes it.", "Beside the open 4f shell of trivalent Ce, Eu or Yb, the gap in r²SCAN usually opens at the 4f levels, and was 4 to 8 times too narrow in our tests on five oxides.", "With spin–orbit coupling a gap in r²SCAN is usually too narrow, so it needn't be nearer the real one than the gap without.", "r²SCAN can choose the wrong magnetic order, or give one to a crystal that really has none."], "caution": "Some of these results are doubtful; see the notes after them.", "values": {"is_altermagnet": false, "largest_spin_moment_within_a_sphere_μB": 0.95, "best_other_order_less_best_altermagnet_meV_per_magnetic_atom": -0.3}, "structure": {"cell": {"a": 5.475, "b": 19.483, "c": 6.79, "beta": 106.48}, "sites": [["Sr", "2e", 0.2476, 0.25, 0.2725], ["Yb", "4f", 0.3009, 0.0398, 0.615], ["Yb", "4f", 0.35, 0.6587, 0.0259], ["Si", "2e", 0.0686, 0.25, 0.7669], ["Si", "4f", 0.1981, 0.0619, 0.0956], ["Si", "4f", 0.2301, 0.6354, 0.5034], ["O", "2a", 0, 0, 0], ["O", "2e", 0.3602, 0.25, 0.9129], ["O", "2e", 0.8694, 0.25, 0.9045], ["O", "4f", 0.0238, 0.1832, 0.6141], ["O", "4f", 0.0461, 0.131, 0.1177], ["O", "4f", 0.1027, 0.5621, 0.5297], ["O", "4f", 0.3701, 0.0744, 0.937], ["O", "4f", 0.3779, 0.034, 0.3143], ["O", "4f", 0.3768, 0.6734, 0.7142], ["O", "4f", 0.4137, 0.6291, 0.3521]], "relaxed_in": "r²SCAN", "starting_structure": "a calculated one from the Materials Project"}, "ground_state": {"method": "r²SCAN", "program": "dft", "energy_above_hull_meV_per_atom": 1, "magnetic_order": "antiferromagnetic", "kind_of_order_is_decided_in_this_method": false}, "notes_on_the_results": {"notes": ["In the calculated order, spins are opposed in all of the Yb1–Yb1 pairs at 3.40 Å and in none of the Yb1–Yb2 pairs at 3.51 Å. An element's sites are numbered as they come in the structure. The real crystal's pattern can be another.", "It isn't an altermagnet, since an inversion takes one spin's atoms to the other's, which makes the two spins' bands the same at every k-point. Of the orders that were searched, the best altermagnet lies within 1 meV per Yb of it, which is too close to rank. That compares the best order of each sort on the structure and k-points of the search's rougher runs, and so leaves out what each gains by relaxing.", "The remaining notes are on the crystal's structure and ground state.", "The magnetic order is undecided, since the lowest states are too close to rank with confidence.", "The ground state's band edges weren't searched for again with spin–orbit coupling, so its gap with that may be too wide."]}}